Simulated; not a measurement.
{"formula": "Pd6SnB2", "space_group": "C2/m", "property": "electric field gradients and quadrupole couplings", "method": {"name": "r²SCAN", "program": "our DFT code", "known_error": "In our tests on 74 crystals, 83 quadrupole couplings of various elements lay typically 10% from the measured ones, and within 25% four times in five, though small ones can be far off."}, "notes": ["The gradients are for atoms at rest. Vzz is the tensor's principal value of largest size. A coupling is the size of eQVzz/h, for the isotope's tabulated quadrupole moment Q (Stone, IAEA, INDC(NDS)-0833, 2021). A site's number counts its element's sites in the structure's order.", "Spin–orbit coupling is left out, which can move the gradients at and beside Sn. In our tests it moved some heavy elements' by next to nothing, and Bi's in Bi₂Se₃ by over half."], "caution": "Some of these results are doubtful; see the notes after them.", "values": {"sites": {"Pd1": {"Vzz_1e21_V_per_m2": -6.07, "asymmetry": 0.48, "isotope": "105Pd", "quadrupole_coupling_size_MHz": 96.8, "highest_NQR_line_MHz": 27.9}, "Pd2": {"Vzz_1e21_V_per_m2": 2.05, "asymmetry": 0.22, "isotope": "105Pd", "quadrupole_coupling_size_MHz": 32.8, "highest_NQR_line_MHz": 9.74}, "Pd3": {"Vzz_1e21_V_per_m2": -6.48, "asymmetry": 0.03, "isotope": "105Pd", "quadrupole_coupling_size_MHz": 103, "highest_NQR_line_MHz": 31.0}, "Sn": {"Vzz_1e21_V_per_m2": 17.4, "asymmetry": 0.52}, "B": {"Vzz_1e21_V_per_m2": 0.48, "asymmetry": 0.13, "Vzz_axis": "at 63° to its shortest bond (to Pd)", "isotope": "11B", "quadrupole_coupling_size_MHz": 0.473, "highest_NQR_line_MHz": 0.237}}}, "structure": {"cell": {"a": 8.734, "b": 3.203, "c": 9.393, "beta": 97.38}, "sites": [["Pd", "4i", 0.0443, 0, 0.2923], ["Pd", "4i", 0.2648, 0, 0.8689], ["Pd", "4i", 0.3458, 0, 0.4291], ["Sn", "2a", 0, 0, 0], ["B", "4i", 0.3006, 0, 0.6518]], "relaxed_in": "r²SCAN", "starting_structure": "a calculated one from the Alexandria database"}, "ground_state": {"method": "r²SCAN", "program": "our DFT code", "energy_above_hull_meV_per_atom": 71, "magnetic_order": "none"}, "notes_on_the_results": {"notes": ["By Löwdin's projections, B's p orbital along the axis of Vzz holds 0.78 electrons, and the two across it 0.82 each on average. These counts move charge from anions to cations, so they compare only between sites with like neighbours, and to about 0.03 electron. In our tests an imbalance of under 0.2 electron followed the gradient poorly.", "The gradient at Pd1, Pd2 and Pd3 is what is left of large parts that cancel. In our repeats of gradients over 0.3 × 10²¹ V/m² that passed our other checks, our DFT code's and VASP's sizes differed by over a quarter at 3 of 36 sites of Pd and 12 of 55 of Pt.", "At Pd1, Pd2, Pd3 and Sn, a coarser mesh of k-points may change the gradient by up to a quarter, or by 0.04 × 10²¹ V/m² where it is small."]}, "run_times": {"this_property": ["Our DFT code, r²SCAN single point with electric field gradients, 2 runs (9 atoms): 17 s (1,600 k-points) and 33 s (3,600 k-points) on 16 vCPUs.", "Our DFT code, r²SCAN single point (9 atoms, 768 k-points): 16 s on 16 vCPUs (AMD EPYC).", "Together these used 18 vCPU-minutes."]}}